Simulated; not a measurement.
{"formula": "LaCuAsP", "space_group": "Imm2", "property": "electric field gradients and quadrupole couplings", "method": {"name": "r²SCAN", "program": "dft", "known_error": "In our tests on 74 crystals, 83 quadrupole couplings of various elements lay typically 10% from the measured ones, and within 25% four times in five, though small ones can be far off."}, "notes": ["The gradients are for atoms at rest. Vzz is the tensor's principal value of largest size. A coupling is the size of eQVzz/h, for the isotope's tabulated quadrupole moment Q (Stone, IAEA, INDC(NDS)-0833, 2021)."], "caution": "Some of these results are doubtful; see the notes after them.", "values": {"sites": {"La": {"Vzz_1e21_V_per_m2": 4.32, "asymmetry": 0.53, "isotope": "139La", "quadrupole_coupling_size_MHz": 21.5, "highest_NQR_line_MHz": 4.48}, "Cu": {"Vzz_1e21_V_per_m2": -1.19, "asymmetry": 0.29, "Vzz_axis": "along a", "isotope": "63Cu", "quadrupole_coupling_size_MHz": 6.34, "highest_NQR_line_MHz": 3.22}, "As": {"Vzz_1e21_V_per_m2": 23.7, "asymmetry": 0.59, "isotope": "75As", "quadrupole_coupling_size_MHz": 178, "highest_NQR_line_MHz": 94.0}, "P": {"Vzz_1e21_V_per_m2": 10.1, "asymmetry": 0.59}}}, "structure": {"cell": {"a": 4.07, "b": 4.213, "c": 9.532}, "sites": [["La", "2a", 0, 0, 0], ["Cu", "2b", 0, 0.5, 0.2403], ["As", "2a", 0, 0, 0.3711], ["P", "2a", 0, 0, 0.6189]], "relaxed_in": "r²SCAN", "starting_structure": "a calculated one from the Alexandria database"}, "ground_state": {"method": "r²SCAN", "program": "dft", "energy_above_hull_meV_per_atom": 62, "magnetic_order": "none"}, "notes_on_the_results": {"notes": ["By Löwdin's projections, Cu's d orbitals hold 9.68 electrons, and dxy + dx²−y² − (dxz + dyz)/2 − dz² is +0.01, with z along the axis of Vzz. These counts move charge from anions to cations, so they compare only between sites with like neighbours, and to about 0.03 electron. A positive imbalance makes Vzz more positive, but uneven p orbitals, which aren't counted, often outweigh it.", "At La, As and P, a coarser mesh of k-points may change the gradient by up to a quarter, or by 0.04 × 10²¹ V/m² where it is small."]}, "run_times": {"this_property": ["r²SCAN single point with electric field gradients, 2 runs (4 atoms): 31 s (4,800 k-points) and 40 s (12,800 k-points) on 16 vCPUs (Intel Xeon).", "r²SCAN single point (4 atoms, 2,560 k-points): 86 s on 4 vCPUs (Intel Xeon).", "Together these used 25 vCPU-minutes."]}}